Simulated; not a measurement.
{"fragment": "CH3", "formula": "CH3", "covered_by": "C*, 9 in the cell, or 8.9 a nm²", "face": "RhAl(110)", "about": "Part of a network of reactions for the thermal atomic layer deposition of RhAl on itself. The slab was cut from the crystal at rev-vdW-DF2's lattice (a = 2.990 Å), and is 6.4 Å thick, with its lowest 50% of atoms held and Al and Rh outermost. In rev-vdW-DF2 it had the lowest surface energy of 8 endings of 5 low-index faces that aren't polar, each in its smallest cell, at chemical potentials midway between those of the film's equilibria with its two neighbouring solids. In rev-vdW-DF2's tests of this slab with Cl, CO and an adatom, a finer k-mesh than the energies' moved an energy of adsorption by up to 0.04 eV (2.3%), a wider cell (where the site was the same) by 0.009 eV (0.5%), and more held layers by 0.06 eV (3.7%), where the percentages are of those energies' mean size.", "method": "Plane-wave PAW DFT in our DFT code. rev-vdW-DF2 made the structures and vibrations, from starts that learned potentials proposed, and r²SCAN+rVV10, optB88-vdW and RPBE are single points on those structures. optB88-vdW is close kin to rev-vdW-DF2, so their agreement shows little. RPBE has no dispersion, so it binds large fragments too weakly, to the slab and to each other. A star marks what is adsorbed. Energies are electronic, with no zero-point energy unless they say so. PET-MAD ran with D3 dispersion. The slab is Al32Rh32, with its lowest 32 atoms held, in a cell of 1.01 nm² by 25 Å, with a dipole correction. Its k-mesh is 2×2 shifted for structures and 3×3 for energies, which are extrapolated from a Gaussian smearing of 0.2 eV. Each energy had a search for lower electronic states. rev-vdW-DF2's also tested for a magnet, and the other methods have spin only where it found one. In a bond or a structure the slab's atoms are marked (s) and the layer's (l), and z is from the slab's highest atom under the layer alone. Atoms count as bonded within 1.22 times the sum of their covalent radii plus 0.1 Å, and hollows of different stacking aren't told apart. Wavenumbers are with the slab held still, so by the reduced mass the stretch of a bond to one of its atoms is too low, by up to about half where that atom is much the lighter. The layer is held still too, so the stretch of a heavy atom's bond to one of its light atoms can be several times too low. The layer's copies are spectators, and whatever the equation names is added to them. Every structure has that same count, which stay whole on the slab but are arranged anew, and its energy is taken against the layer alone, as its own search arranged it, which needn't be the lowest way. What is added can squeeze the spectators into the rest of a small cell, which can cost more than on a wide face at this coverage. Only a metal atom that is added, bare or in a complex, may bond to spectators, and not if one of its ligands is their like. Any other bond to one counts as another species, and so as another step. Whether such a layer would form, or last at a process's temperature, isn't tested here.", "the_layer_alone_in_rev-vdW-DF2": {"copies_by_their_bonds": {"C to 2 Al and 2 Rh": 6, "C to 1 Al and 2 Rh": 2, "C to 2 Al and 3 Rh": 1}, "it_rebuilds_the_face": "It moves atoms of the slab by up to about 1.8 Å."}, "known_errors": ["Against 9 binding energies of H, O and small molecules on Ru, Rh and Ir, derived from measurements, the mean absolute error was 0.33 eV (29% of the mean size) in rev-vdW-DF2, 0.49 (43%) in r²SCAN+rVV10, 0.33 (29%) in optB88-vdW and 0.29 (25%) in RPBE. In rev-vdW-DF2, all of them were too strong. RPBE's error is mostly that of NH₃ and two alkanes, which it binds too weakly or not at all. In rev-vdW-DF2, 7 differences between them of over 0.2 eV (0.61 on average) were 25% off, and 100% had the right sign. So rev-vdW-DF2 missed our pass mark (0.2 eV and 25%, with differences under 50% off and 85% right in sign). Trends between faces are barely tested. No measured case had a halogen, a precursor or a large ligand, or was on Mo or a compound.", "That check is of clean faces. Among spectators only two values were checked, water's binding among O on Ru and CO's barrier to burning among O on Rh (with 0.44 of a layer, against the measured 0.5), and the mean absolute error was 0.18 eV (20% of the mean size) in rev-vdW-DF2, 0.33 (37%) in r²SCAN+rVV10, 0.18 (21%) in optB88-vdW and 0.27 (30%) in RPBE. These are too few for a pass.", "A lower arrangement may exist. A fragment that is no step's reactant has seldom had such a start.", "Of 161 random states and tops on covered faces, a search twice as long from another seed found one lower by over 0.1 eV for 29 (18%), by 1.12 eV at most, and only a higher one for 25. It found one for 1 of the 2 that had none.", "In 14 random cases with no spin in the narrower cells, VASP's r²SCAN+rVV10 gave the saddles' heights over their two ends within 0.008 eV of this program's on average (1.0% of their mean size), and 0.04 eV at worst."], "search": "The learned potential PET-MAD relaxed 128 starts, and then 64 changes to the lowest. Some were set aside, as two spectators came within bonding distance (83 starts); it bonded to a spectator (16 starts); one of the slab's atoms left its site (3 starts). Another learned potential relaxed the lowest again. DFT relaxed 4 of the proposed structures.", "reaction": "CH3(g) → CH3*", "its_energy_eV": {"covered": {"rev-vdW-DF2": -2.82, "r²SCAN+rVV10": -2.72, "optB88-vdW": -2.85, "RPBE": -2.54, "range": "0.31 eV, 11% of their mean size (0.13 eV without RPBE)", "signs": "agree"}, "clean": {"rev-vdW-DF2": -1.93, "r²SCAN+rVV10": -1.9, "optB88-vdW": -1.83, "RPBE": -1.36}}, "rise_from_the_clean_face_eV": {"rev-vdW-DF2": -0.89, "r²SCAN+rVV10": -0.82, "optB88-vdW": -1.02, "RPBE": -1.19, "range": "0.37 eV, 38% of their mean size (0.20 eV without RPBE)", "signs": "agree"}, "in_rev-vdW-DF2": {"bonded": "C to 1 Al", "bonded_on_the_clean_face": "C to 1 Al and 2 Rh", "bonds_to_the_slab_Å": {"C1–Al(s)": [1.96]}, "own_bonds_Å": {"C1–H2": 1.1, "C1–H3": 1.1, "C1–H4": 1.1}, "bader_charge_e": -0.69, "bader_charges_e": {"C1": -0.71, "H2": 0.01, "H3": 0.01, "H4": 0.0}, "work_function_eV": {"the_layer_alone": 4.88, "with_it": 4.99}, "to_the_nearest_spectators_Å": ["C1–C(l) 3.42", "C1–C(l) 3.43", "H3–C(l) 3.53"], "structure_Å": "C1 0.00 0.00 2.11; H2 -0.60 0.46 2.91; H3 -0.18 -1.09 2.14; H4 1.06 0.19 2.35; Al(s) -0.46 0.73 0.36; C(l) -1.98 -0.04 -0.68; C(l) 0.53 2.49 -0.18; C(l) -0.03 -2.72 -0.98"}, "doubts": ["Some of these results are doubtful; see the notes after them."], "notes_on_the_results": {"doubts": ["CH3*, with the layer, moves an atom of the slab by about 2.28 Å, so it doesn't simply lie on the face as that was cut.", "The layer itself may not last. In rev-vdW-DF2 a structure of it in which one of the slab's atoms left its site lay 0.51 eV lower, and was set aside."]}, "run_times": ["a search for a fragment's layers with the learned potential PET-MAD (80 atoms): 2,221 s on 16 vCPUs (AMD EPYC).", "anneals by molecular dynamics, and relaxations with a learned potential, and not DFT (73 atoms): 136 s on one shared H100.", "relaxations with a learned potential, and not DFT, 2 runs (73 to 77 atoms): 1 to 3 s each on one shared H100.", "rev-vdW-DF2 relaxation of a slab in our DFT code, 9 runs (73 to 77 atoms): 80 to 473 s each on 16 vCPUs (AMD EPYC, Intel Xeon).", "rev-vdW-DF2 single point on a slab in our DFT code, with a search for lower electronic states, 6 runs (73 to 77 atoms): 20 to 482 s each on 16 vCPUs (AMD EPYC, Intel Xeon).", "a search for a fragment's poses with the learned potential PET-MAD (68 atoms): 46 s on 16 vCPUs (AMD EPYC).", "a search for a fragment's poses among spectators with the learned potential PET-MAD (77 atoms): 740 s on 16 vCPUs (Intel Xeon).", "r²SCAN+rVV10 single point on a slab in our DFT code, with a search for lower electronic states, 3 runs (73 to 77 atoms): 101 to 162 s each on 16 vCPUs (AMD EPYC).", "optB88-vdW single point on a slab in our DFT code, with a search for lower electronic states, 3 runs (73 to 77 atoms): 31 to 72 s each on 16 vCPUs (AMD EPYC, Intel Xeon).", "RPBE single point on a slab in our DFT code, with a search for lower electronic states, 3 runs (73 to 77 atoms): 24 to 30 s each on 16 vCPUs (AMD EPYC).", "rev-vdW-DF2 force constants of an adsorbate by finite differences in our DFT code (77 atoms): 725 s on 16 vCPUs (Intel Xeon)."]}